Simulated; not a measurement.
{"formula": "CrSnTaO6", "space_group": "P-31c", "property": "band gap and magnetic moments under pressure", "method": {"name": "r²SCAN+U (U = 1 eV on Cr), from cells of slightly less and more volume with the shape and atoms relaxed, at 0 K", "program": "dft", "known_error": "In our tests of r²SCAN on nine mostly stiff crystals without moments, the gap's dE/d ln V was on average 1.0 eV from the measured one and its dE/dP 7 meV per GPa, though a soft crystal's error per GPa can be many times that, and those tests say nothing of a magnet's slopes."}, "notes": ["The slopes leave out spin–orbit coupling, which can change them.", "The remaining notes are on the crystal's structure and ground state.", "In our tests on oxides, the gap in r²SCAN with a U missed measured ones by 0.5 eV on average, and was about as often too wide as too narrow.", "r²SCAN+U can choose the wrong magnetic order, or give one to a crystal that really has none."], "caution": "Some of these results are doubtful; see the notes after them.", "values": {"gap_slope_with_pressure_meV_per_GPa": null, "gap_slope_with_log_volume_eV": null, "least_direct_gap_slope_with_log_volume_eV": null, "log_moment_slope_with_log_volume": 0.23, "hydrostatic_bulk_modulus_GPa": 192}, "structure": {"cell": {"a": 5.161, "c": 8.7}, "sites": [["Cr", "2b", 0, 0, 0], ["Sn", "2c", "1/3", "2/3", 0.25], ["Ta", "2d", "2/3", "1/3", 0.25], ["O", "12i", 0.0121, 0.3386, 0.6266]], "relaxed_in": "r²SCAN+U (U = 1 eV on Cr)", "starting_structure": "a calculated one from the Alexandria database"}, "ground_state": {"method": "r²SCAN+U", "program": "dft", "energy_above_hull_meV_per_atom": 177, "band_gap_eV": 2.75, "band_gap_with_spin_orbit_eV": 2.73, "magnetic_order": "antiferromagnetic"}, "notes_on_the_results": {"notes": ["With 2% less and more volume (steps of 0.02 in ln V), and the shape and atoms relaxed, in the same magnetic order, the pressure changes by +4.03 and −3.67 GPa, which is a bulk modulus of 192 GPa. Each 1% of volume changes a by 0.22% and c by 0.56%.", "The r²SCAN+U gap changes by +56 meV when squeezed and by −72 meV when stretched. Those make no single slope. The squeezed side alone gives a dE/d ln V of −2.82 eV and the stretched side −3.61, and neither counts as a result.", "The least direct gap changes by +64 meV when squeezed and by −78 meV when stretched. Those make no single slope. The squeezed side alone gives a dE/d ln V of −3.22 eV and the stretched side −3.91, and neither counts as a result.", "The integral of the spin density's size, which is 0.35 μB per atom, changes by −0.45% when squeezed and by +0.49% when stretched, so d ln m/d ln V is 0.23."]}, "run_times": {"this_property": ["r²SCAN+U relaxation in a fixed cell, 7 runs (36 atoms, 90 k-points, spin-polarised): from 58 s (1 step) to 2.3 min (3 steps) on 16 vCPUs, summing to 11 min.", "r²SCAN+U single point with band energies, 3 runs (36 atoms, 90 k-points, bands at 57 k-points, spin-polarised): 34 to 69 s each on 16 vCPUs, summing to 2.3 min.", "Together these used 3.6 vCPU-hours."]}}